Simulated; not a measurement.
{"formula": "Mg2ScWO6", "space_group": "P1", "property": "magnetic ground state among collinear orders", "method": {"name": "r²SCAN+U (U = 3 eV on W)", "program": "dft", "known_error": "On oxides and halides with a U in our tests, it told rightly whether a magnet has a net moment or is an antiferromagnet in 158 of 184, missed measured ordered moments by 0.3 μB on average, and gave an order to 10 of 11 that really have none. Its competing phases and elements may have used one too. Put on one zero, their energies agreed within 0.13 meV per atom in nine of ten, but about one magnetic run in fifty ended in another state."}, "notes": ["The moments are spins alone, and a site's is that within a sphere whose radius is about 0.4 of its atom's shortest bond. That holds only a third to three quarters of a 4d or 5d ion's spin.", "A label such as O3 counts that element's sites, in the structure's order.", "The values with spin–orbit coupling rest on a further run, with no atom moved and the spins started along c. All the others leave it out.", "The gap in r²SCAN+U may be too narrow, but a U on Mo or W can also open a gap in a crystal that is really a metal.", "The magnetic orders were compared without spin–orbit coupling, which is strong on W, and can change which is lowest.", "A U can give moments to a compound with one d electron that really has none, as it does the metal SrVO₃, and VO₂, whose ions really pair."], "caution": "Some of these results are doubtful; see the notes after them.", "values": {"magnetic_order": "antiferromagnetic", "kind_of_order_is_decided_in_this_method": true, "net_moment_μB_per_formula_unit": 0.0, "site_moments_μB": {"W": [0.41, -0.41], "O3": [0.03, -0.03], "O5": [0.04, -0.04]}, "with_spin_orbit": {"sizes_of_spin_moments_μB": {"W": 0.39}}, "without_it_on_the_same_k_points": {"sizes_of_spin_moments_μB": {"W": 0.41}}, "list_of_orders": [{"order": "the ground state's order (spins opposed in all of the W–W pairs at 5.17 Å, all at 5.20 Å, none at 5.23 Å, half at 5.54 Å and all at 5.59 Å)", "energy_meV_per_magnetic_atom": -2.2}, {"order": "spins opposed in none of the W–W pairs at 5.17 Å, none at 5.20 Å, none at 5.23 Å, all at 5.54 Å and all at 5.59 Å", "energy_meV_per_magnetic_atom": -2.0}, {"order": "spins opposed in all of the W–W pairs at 5.17 Å, none at 5.20 Å, all at 5.23 Å, none at 5.54 Å and all at 5.59 Å", "energy_meV_per_magnetic_atom": -1.9}, {"order": "spins opposed in none of the W–W pairs at 5.17 Å, all at 5.20 Å, all at 5.23 Å, half at 5.54 Å and all at 5.59 Å", "energy_meV_per_magnetic_atom": -1.8}, {"order": "parallel spins", "energy_meV_per_magnetic_atom": 0}]}, "structure": {"cell": {"a": 5.166, "b": 5.197, "c": 5.532, "alpha": 62.14, "beta": 62.84, "gamma": 60.59}, "sites": [["Mg", "1a", 0, 0, 0], ["Mg", "1a", 0.5027, 0.4853, 0.504], ["Sc", "1a", 0.2915, 0.2808, 0.1383], ["W", "1a", 0.7934, 0.7929, 0.6193], ["O", "1a", 0.056, 0.696, 0.818], ["O", "1a", 0.1793, 0.5836, 0.3327], ["O", "1a", 0.4081, 0.0714, 0.8177], ["O", "1a", 0.5933, 0.8849, 0.3381], ["O", "1a", 0.683, 0.4103, 0.8231], ["O", "1a", 0.8912, 0.1808, 0.3277]], "relaxed_in": "r²SCAN+U (U = 3 eV on W)", "starting_structure": "a calculated one from the Alexandria database"}, "ground_state": {"method": "r²SCAN+U", "program": "dft", "energy_above_hull_meV_per_atom": 57}, "notes_on_the_results": {"notes": ["By their coarse meshes of k-points, the list's energies can be several meV off.", "The lowest calculated mixture of competing phases rests on the fitted energy of W, with which that metal's compounds are usually off by 0.1 eV for each of its atoms, and seldom by over 0.3. Alloys and other metal-rich compounds of W are left out in r²SCAN+U, and one of them might lower the mixture.", "Spins are opposed in all of the W–W pairs at 5.17 Å and in all at 5.20 Å. The spins form alternating (110) layers, 3.8 Å apart.", "This is the lowest state found from nine collinear starts. The list's distances and energies, per W, are from rougher runs with fewer k-points, on the structure relaxed from parallel spins. With the full k-points, and relaxed only where that promised a gain, this state lies 2.2 meV per W below parallel spins. Relaxing this order promised next to no gain, so its structure is the one to which the parallel start relaxed. The list leaves out further states, from +0.3 up.", "The electrons with a U may settle in several states, and this is the lowest that a search found in this cell."]}}